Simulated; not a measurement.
{"formula": "NiCo2S4", "space_group": "Fd-3m", "property": "vacancy", "of": {"defect": "Co vacancy", "ends_as": "Ni on Co's site beside a vacancy of Ni", "charge": 0}, "method": {"name": "r²SCAN supercell, relaxed in a fixed cell", "program": "dft", "known_error": "In 25 pure metals the vacancy's energy was 0.3 eV from the measured one on average and up to 1.1 eV off; no alloy or metallic compound was checked, and of magnetic compounds only two oxides, whose O vacancies were 0.3 and 0.9 eV too high."}, "notes": ["It is in a supercell of 56 atoms that repeats every 9.3 Å.", "In the compound the chemical potential of Co is at most its element's, and wherever it is lower, the vacancy costs less by as much."], "caution": "Some of these results are doubtful; see the notes after them.", "values": {"formation_energy_with_its_atom_put_in_its_element_eV": 1.82, "the_same_with_no_atom_moved_eV": 3.14, "element_as": "ferromagnetic fcc Co (space group Fm-3m, lower in r²SCAN than its usual form)", "change_of_net_moment_muB": 0.0}, "structure": {"origin_choice": 2, "cell": {"a": 9.299}, "sites": [["Ni", "8a", 0.125, 0.125, 0.125], ["Co", "16d", 0.5, 0.5, 0.5], ["S", "32e", 0.259, 0.259, 0.259]], "relaxed_in": "r²SCAN", "starting_structure": "a calculated one from the Materials Project"}, "ground_state": {"method": "r²SCAN", "program": "dft", "energy_above_hull_meV_per_atom": 0, "magnetic_order": "none"}, "notes_on_the_results": {"notes": ["The energy with no atom moved is rough, since it adds the gain by relaxing as found on the relaxation's coarser k-points.", "Relaxing moves the nearest atoms: 6 S by 0.02 Å outwards on average. One Ni atom moves into the empty site and leaves its own, so the defect is an antisite beside a vacancy of Ni. The distances that shorten by 0.4 Å or more, to under 3.6 Å, are 2 Ni–S from 4.97 to 2.26 Å, 1 Ni–S from 5.93 to 2.27 Å, 2 Ni–S from 3.88 to 2.28 Å, 3 Co–Ni from 3.86 to 3.29 Å and 3 Co–Ni from 6.04 to 3.30 Å.", "A learned potential (PET-OMat) gave DFT its first guess, and found no other low minimum by pushing the atoms around this vacancy. The potential also relaxed nearby atoms of other elements into the empty site. Only its lowest result was a further starting structure for DFT, with one Ni moved in from 3.9 Å away. That led to the lowest form. No run began with a new bond between the anions around the site that the Ni left, which might lower the form with the moved Ni. A form with the site still empty could persist behind a barrier, which wasn't calculated. Such a search can miss a still lower form. Also relaxed: the same site from its first guess, 1.11 eV higher (its largest move is S's 0.07 Å)."]}, "run_times": {"this_property": ["The learned potential PET-OMat, relaxations of a supercell with a vacancy (55 atoms, 1 defect position): 37 s on 16 vCPUs (AMD EPYC).", "r²SCAN relaxation in a fixed cell (55 atoms, 3×3×3 k-mesh, 4 steps): 22 s on 16 vCPUs (AMD EPYC).", "r²SCAN single point, 4 runs (55 atoms): from 12 s (3×3×3 k-mesh) to 60 s (256 k-points) on 16 vCPUs (AMD EPYC), summing to 2.0 min.", "r²SCAN single point, 2 runs (14 atoms): 8 s (108 k-points) and 18 s (1,024 k-points) on 4 vCPUs (AMD EPYC).", "r²SCAN relaxation in a fixed cell, 2 runs (3×3×3 k-mesh, 4 steps): 2.9 min (56 atoms) and 5.6 min (55 atoms) on 4 vCPUs (Intel Xeon).", "r²SCAN single point, 2 runs (55 atoms, 3×3×3 k-mesh, spin-polarised): 4.2 to 16 min each on 4 vCPUs (Intel Xeon).", "r²SCAN single point (55 atoms, 256 k-points): 8.3 min on 16 vCPUs (Intel Xeon).", "Together these used 5.0 vCPU-hours.", "Its runs, timed or not, include those on the perfect crystal, but not any shared ones behind its element's energy.", "Besides those, the learned potential PET-OMat, relaxations with an atom of another element moved into the empty site: 8 min on 16 vCPUs (AMD EPYC), for 64 vacancies at once."]}}